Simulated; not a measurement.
{"material": "amorphous SiO₂/largely crystalline HfO₂ with an oxide layer of 50% C and 50% Ca", "family": "dipole layers between amorphous silica and largely crystalline hafnia", "design": {"dopant": "C", "codopant": "Ca", "share": 50}, "added_cations_1e14_per_cm2": {"C": 3.63, "Ca": 3.63}, "method": "Learned potentials made this structure. NEP89 quenched the two films, and PET-MAD relaxed them, and then, with every mass set to 25 u, melted the middle of the stack at 5000 K, held it at 3200 K for 4.5 ps, cooled it to 1400 K in 9 ps and then to 100 K, and relaxed it. r²SCAN at 500 eV (PAW, Γ point, dipole correction) then relaxed it for up to 12 steps, towards 0.12 eV/Å. Atoms tagged 0 stayed where the potentials put them, and those tagged 2 moved as one body. The undoped stacks' and crystalline oxides' values were calculated beforehand in the DFT code, with the same PAW files. A threshold shift is the vacuum step of a blank, which is the same stack with a layer of HfO₂, less this stack's. In trials with C alone, no chain of bonds joined the silica to the hafnia in 12 of 16 cells. The shift of such a cell is that of two separate faces with the oxide between them, and not of a bonded gate stack. About half of the carbon was free CO₂.", "check_against_measurements": "This method missed its check: for six elements, differences between mean shifts were 0.32 V off, where 0.25 was allowed and predicting no change gives 0.44. That supports a large change's direction, and not its size. The other quantities are unchecked. No measured shift was compared for C. No measured shift was compared for Ca.", "limits": "There is no silicon channel, gate metal or fixed charge, and the layer was put at the interface by hand. The potentials have no explicit long-range electrostatics. PET-MAD's energies favour large dipoles more than r²SCAN's do, so it probably exaggerates differences between layers. The slab's free faces can set its gap. The melt's height is fixed by an assumed volume for each oxide, which the added thickness mostly repeats.", "note": "This is one small glass. Its step scatters from glass to glass by 0.6 to 1.2 V, depending on the layer, so only the mean of many is a prediction. A state's shares are as the DFT code divides it among the atoms, and another division would give other shares.", "zero_of_the_shifts": "The blank only adds HfO₂ to HfO₂, which should shift nothing, yet its vacuum step lies 0.26 ± 0.05 V from that of the stack with no layer, for an unknown cause. So the zero of these shifts is unsure by about that much, and those from the blank were mostly more negative than the measured ones.", "threshold_shift_of_all_cells_V": {"mean": -0.777, "standard_error": 0.092, "cells": 124, "mean_from_the_stack_with_no_layer": -0.517}, "r2SCAN": {"vacuum_step_hafnia_less_silica_eV": -0.611, "slab_gap_eV": 4.374, "highest_filled_state_shares": {"O": 0.95, "Si": 0.0, "Hf": 0.05, "Ca": 0.0, "C": 0.0}, "lowest_empty_state_shares": {"O": 0.59, "Si": 0.09, "Hf": 0.15, "Ca": 0.1, "C": 0.07}, "threshold_shift_V": -0.396, "largest_force_left_eV_per_angstrom": 0.463, "dopants": {"C": {"effective_coordination_number": 2.45, "oxygen_bond_angstrom": 1.222, "share_of_its_oxygens_on_Si": 0.2, "share_of_its_oxygens_on_Hf": 0.0}, "Ca": {"effective_coordination_number": 4.98, "oxygen_bond_angstrom": 2.321, "share_of_its_oxygens_on_Si": 0.07, "share_of_its_oxygens_on_Hf": 0.6}}, "Si_O_Si_bridges": 46, "oxygens_on_one_Si": 4, "O_O_bonds": 0}, "structure_from_the_learned_potentials": {"cell_angstrom": [10.5, 10.5, 30.0], "elements": "O Si O Si O O O O O O Si O Si O O O O Si O Si O O O Si O O Si O O O O Si Si Si O O Si O Si O O O O O O O Si Si Si O Si O Si Si O Si O O O O Si O Si Si O O O O O O Si O O Hf O O Hf Hf Hf Hf O Hf O O Hf O Hf Hf Hf Hf O Hf O O O Hf O O Hf Hf O O O O O O O O O O O Hf Hf O O O O O Hf O Hf Hf O Hf Hf O O O Hf O O O O O O O Hf O O O O O O O O Ca C O C O C O Ca Ca O O O O O O O O C Ca", "tags": "01110011101001001010010001100110000011100011000111010000011110111111101121121222211212222111122112211222212212121121222121121112222112111112121111111111111111111111", "positions_angstrom": [[3.092, 1.121, 7.847], [0.199, 8.877, 11.532], [5.36, 5.869, 10.022], [5.672, 9.256, 11.016], [2.183, 6.984, 6.056], [3.866, 6.94, 8.097], [2.168, 1.297, 10.383], [10.171, 8.263, 10.118], [3.208, 1.373, 13.031], [9.058, 6.115, 8.765], [2.648, 10.141, 10.567], [5.565, 9.463, 7.689], [1.804, 0.98, 8.813], [0.194, 5.823, 10.75], [3.583, 2.873, 6.033], [0.832, 9.074, 6.694], [9.583, 1.904, 10.381], [8.568, 6.41, 7.255], [2.002, 9.81, 9.136], [7.041, 9.083, 8.25], [3.903, 4.361, 8.33], [10.415, 7.72, 12.647], [1.005, 6.893, 8.368], [4.42, 4.039, 6.816], [9.868, 6.897, 6.365], [5.26, 7.883, 11.753], [6.794, 1.323, 11.913], [9.535, 0.22, 5.686], [8.294, 2.97, 8.316], [0.513, 1.857, 12.605], [4.246, 9.961, 10.667], [8.001, 0.454, 6.219], [0.483, 0.132, 6.421], [3.167, 1.306, 6.242], [6.786, 10.088, 5.481], [8.024, 4.979, 6.632], [2.871, 5.171, 11.95], [7.067, 6.068, 12.07], [8.001, 4.726, 12.328], [7.524, 7.674, 7.497], [7.779, 2.079, 6.04], [0.487, 0.898, 7.868], [6.757, 8.94, 9.832], [9.46, 5.253, 12.955], [7.997, 10.326, 7.748], [5.934, 3.531, 7.023], [3.774, 6.914, 6.452], [8.269, 2.77, 9.926], [1.917, 2.496, 13.075], [1.786, 9.296, 11.658], [7.532, 3.424, 6.964], [4.412, 5.495, 12.493], [3.947, 5.738, 9.203], [5.308, 9.598, 6.092], [4.627, 8.132, 5.74], [0.841, 7.464, 6.844], [4.285, 0.281, 5.674], [6.95, 1.899, 10.4], [6.483, 10.237, 12.009], [9.815, 10.165, 11.822], [9.705, 1.263, 11.876], [4.343, 5.45, 5.988], [10.353, 6.767, 9.495], [5.564, 6.31, 11.575], [8.276, 4.116, 10.826], [0.071, 6.743, 18.792], [1.702, 5.875, 12.843], [2.851, 5.693, 10.403], [8.26, 1.508, 12.616], [1.712, 0.873, 5.61], [0.166, 6.136, 12.342], [7.456, 0.11, 15.185], [3.686, 3.123, 22.512], [9.071, 10.042, 20.344], [7.676, 10.296, 18.81], [8.887, 8.369, 24.467], [1.241, 8.359, 19.338], [10.183, 3.118, 24.095], [2.272, 8.37, 22.994], [4.935, 3.118, 24.096], [6.407, 10.118, 22.704], [1.224, 1.156, 19.029], [7.283, 5.399, 16.072], [8.936, 6.618, 22.509], [9.342, 3.102, 20.427], [8.886, 1.371, 24.466], [10.183, 6.618, 24.094], [10.185, 10.117, 24.096], [7.52, 1.368, 22.991], [2.18, 3.357, 16.455], [2.53, 8.315, 20.924], [3.921, 3.189, 20.25], [8.004, 3.171, 18.884], [8.935, 10.117, 22.509], [3.638, 8.371, 24.47], [6.586, 4.834, 19.277], [7.824, 8.312, 20.788], [3.637, 4.875, 24.471], [2.271, 4.872, 22.995], [4.019, 6.632, 20.346], [8.019, 6.27, 18.779], [0.828, 4.869, 24.517], [3.637, 1.372, 24.469], [8.887, 4.87, 24.467], [1.158, 6.62, 22.706], [10.22, 1.236, 20.561], [8.937, 3.119, 22.508], [6.08, 8.368, 24.515], [0.352, 3.077, 19.039], [6.409, 3.118, 22.706], [1.747, 1.57, 17.192], [4.935, 10.118, 24.096], [6.748, 1.553, 19.164], [7.745, 1.43, 20.878], [6.079, 1.368, 24.517], [5.098, 4.875, 20.708], [1.158, 3.119, 22.707], [1.158, 10.12, 22.707], [7.522, 4.868, 22.991], [0.28, 8.011, 15.916], [2.27, 1.37, 22.995], [9.158, 6.633, 20.42], [10.332, 8.375, 20.751], [7.52, 8.369, 22.992], [3.843, 10.056, 20.446], [2.561, 4.898, 20.825], [5.552, 6.702, 15.572], [3.686, 10.12, 22.511], [4.934, 6.618, 24.095], [6.407, 6.618, 22.704], [3.687, 6.621, 22.511], [7.792, 4.868, 20.911], [0.032, 9.954, 18.771], [0.829, 8.369, 24.519], [7.198, 3.802, 13.304], [5.046, 1.132, 20.153], [1.272, 4.934, 19.138], [5.3, 6.312, 18.644], [10.317, 4.93, 20.62], [0.829, 1.368, 24.519], [0.533, 9.98, 14.717], [6.079, 4.867, 24.517], [3.857, 4.257, 16.045], [2.54, 1.473, 20.685], [1.712, 3.046, 14.541], [6.725, 8.187, 18.691], [4.444, 1.754, 13.358], [2.593, 9.936, 18.902], [0.401, 9.003, 15.304], [1.03, 4.899, 17.034], [6.844, 0.628, 16.001], [5.472, 3.185, 18.834], [3.806, 6.192, 16.959], [9.393, 6.112, 16.897], [6.23, 1.171, 16.839], [4.783, 1.996, 14.509], [2.862, 3.658, 18.627], [7.431, 7.594, 16.434], [5.27, 1.899, 12.339], [4.981, 8.47, 20.147], [2.612, 6.737, 18.85], [2.542, 3.601, 12.053], [6.752, 6.589, 16.026], [5.595, 4.371, 14.671]]}, "structure_after_r2SCAN": {"cell_angstrom": [10.5, 10.5, 30.0], "elements": "O Si O Si O O O O O O Si O Si O O O O Si O Si O O O Si O O Si O O O O Si Si Si O O Si O Si O O O O O O O Si Si Si O Si O Si Si O Si O O O O Si O Si Si O O O O O O Si O O Hf O O Hf Hf Hf Hf O Hf O O Hf O Hf Hf Hf Hf O Hf O O O Hf O O Hf Hf O O O O O O O O O O O Hf Hf O O O O O Hf O Hf Hf O Hf Hf O O O Hf O O O O O O O Hf O O O O O O O O Ca C O C O C O Ca Ca O O O O O O O O C Ca", "tags": "01110011101001001010010001100110000011100011000111010000011110111111101121121222211212222111122112211222212212121121222121121112222112111112121111111111111111111111", "positions_angstrom": [[3.092, 1.121, 7.847], [0.219, 8.9, 11.515], [5.356, 5.895, 10.018], [5.692, 9.298, 11.023], [2.183, 6.984, 6.056], [3.866, 6.94, 8.097], [2.161, 1.302, 10.377], [10.178, 8.284, 10.104], [3.24, 1.446, 13.088], [9.058, 6.115, 8.765], [2.667, 10.158, 10.562], [5.565, 9.463, 7.689], [1.804, 0.98, 8.813], [0.195, 5.845, 10.744], [3.583, 2.873, 6.033], [0.832, 9.074, 6.694], [9.622, 1.978, 10.412], [8.568, 6.41, 7.255], [2.032, 9.812, 9.126], [7.041, 9.083, 8.25], [3.903, 4.361, 8.33], [10.418, 7.751, 12.629], [1.005, 6.893, 8.368], [4.42, 4.039, 6.816], [9.868, 6.897, 6.365], [5.275, 7.924, 11.748], [6.832, 1.366, 11.944], [9.535, 0.22, 5.686], [8.294, 2.97, 8.316], [0.553, 1.901, 12.652], [4.267, 10.009, 10.668], [8.001, 0.454, 6.219], [0.483, 0.132, 6.421], [3.167, 1.306, 6.242], [6.786, 10.088, 5.481], [8.024, 4.979, 6.632], [2.874, 5.198, 11.939], [7.065, 6.101, 12.054], [8.0, 4.764, 12.295], [7.524, 7.674, 7.497], [7.779, 2.079, 6.04], [0.487, 0.898, 7.868], [6.765, 8.966, 9.831], [9.451, 5.287, 12.936], [7.997, 10.326, 7.748], [5.934, 3.531, 7.023], [3.774, 6.914, 6.452], [8.294, 2.81, 9.935], [1.954, 2.568, 13.113], [1.815, 9.292, 11.644], [7.532, 3.424, 6.964], [4.399, 5.551, 12.468], [3.947, 5.738, 9.203], [5.308, 9.598, 6.092], [4.627, 8.132, 5.74], [0.841, 7.464, 6.844], [4.285, 0.281, 5.674], [6.986, 1.943, 10.43], [6.515, 10.274, 12.008], [9.881, 10.219, 11.791], [9.755, 1.314, 11.9], [4.343, 5.45, 5.988], [10.349, 6.782, 9.492], [5.558, 6.346, 11.574], [8.287, 4.183, 10.785], [0.237, 6.962, 18.79], [1.699, 5.902, 12.826], [2.837, 5.704, 10.383], [8.306, 1.519, 12.642], [1.712, 0.873, 5.61], [0.164, 6.165, 12.334], [7.647, 0.128, 15.265], [3.86, 3.353, 22.491], [9.228, 10.271, 20.31], [7.82, 10.531, 18.746], [9.061, 8.599, 24.446], [1.401, 8.586, 19.318], [10.358, 3.348, 24.074], [2.446, 8.601, 22.973], [5.11, 3.349, 24.075], [6.581, 10.349, 22.684], [1.384, 1.373, 19.021], [7.511, 5.495, 16.078], [9.11, 6.848, 22.488], [9.512, 3.337, 20.413], [9.06, 1.601, 24.446], [10.357, 6.848, 24.074], [10.359, 10.348, 24.075], [7.695, 1.598, 22.97], [2.29, 3.548, 16.465], [2.703, 8.535, 20.897], [4.092, 3.407, 20.228], [8.177, 3.416, 18.876], [9.11, 10.347, 22.488], [3.812, 8.601, 24.449], [6.75, 5.063, 19.267], [7.99, 8.547, 20.747], [3.811, 5.105, 24.45], [2.445, 5.102, 22.974], [4.184, 6.864, 20.314], [8.179, 6.503, 18.766], [1.002, 5.099, 24.496], [3.811, 1.602, 24.448], [9.061, 5.1, 24.446], [1.332, 6.85, 22.685], [10.384, 1.458, 20.542], [9.111, 3.349, 22.487], [6.254, 8.598, 24.494], [0.511, 3.307, 19.025], [6.583, 3.348, 22.685], [1.863, 1.748, 17.168], [5.109, 10.348, 24.075], [6.928, 1.789, 19.134], [7.908, 1.654, 20.844], [6.253, 1.598, 24.496], [5.267, 5.107, 20.688], [1.332, 3.349, 22.686], [1.332, 10.351, 22.686], [7.696, 5.098, 22.97], [0.35, 8.3, 16.002], [2.444, 1.6, 22.974], [9.323, 6.865, 20.407], [10.502, 8.615, 20.735], [7.695, 8.599, 22.971], [4.014, 10.283, 20.427], [2.738, 5.126, 20.796], [5.752, 6.735, 15.534], [3.86, 10.35, 22.49], [5.108, 6.848, 24.074], [6.581, 6.848, 22.683], [3.861, 6.852, 22.49], [7.967, 5.104, 20.893], [0.176, 10.175, 18.742], [1.003, 8.599, 24.498], [7.204, 3.802, 13.242], [5.217, 1.346, 20.098], [1.438, 5.157, 19.141], [5.451, 6.529, 18.606], [10.493, 5.162, 20.611], [1.003, 1.598, 24.498], [0.112, 10.335, 14.919], [6.253, 5.098, 24.496], [3.968, 4.426, 16.034], [2.716, 1.7, 20.675], [1.774, 3.191, 14.549], [6.883, 8.405, 18.642], [4.487, 1.805, 13.403], [2.744, 10.172, 18.897], [0.216, 9.328, 15.458], [1.186, 5.124, 17.02], [7.241, 0.931, 15.972], [5.638, 3.415, 18.81], [3.949, 6.39, 16.914], [9.564, 6.275, 16.921], [6.818, 1.771, 16.682], [4.842, 2.042, 14.549], [3.011, 3.845, 18.61], [7.607, 7.705, 16.366], [5.299, 1.912, 12.372], [5.144, 8.701, 20.095], [2.779, 6.965, 18.814], [2.556, 3.628, 12.032], [6.952, 6.678, 15.989], [5.821, 4.329, 14.866]]}, "run_times": ["melt and quench of 2 cells with the learned potential PET-MAD, 64 runs (164 atoms): 2,156 to 4,932 s each on 4 vCPUs (AMD EPYC, Intel Xeon).", "r²SCAN relaxation, 125 runs (164 atoms): 141 to 1,114 s each on 16 vCPUs (AMD EPYC, Intel Xeon).", "HSE06 single point, 4 runs (164 atoms): 451 to 696 s each on 16 vCPUs (AMD EPYC)."]}